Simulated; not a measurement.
{"formula": "YbB6", "space_group": "Pm-3m", "property": "relaxed structure and ground state", "method": {"name": "B3LYP", "program": "our DFT code", "in_general": "The crystal is relaxed with density functional theory in our DFT code, a plane-wave PAW code, using B3LYP, a hybrid functional that was fitted to molecules, with a fifth of exact exchange, with spin. DFT starts from a learned potential's guess (PET-MAD or PET-OMat) where that lies near the starting structure, and from the starting structure too where the guess goes far. A few collinear magnetic orders are tried wherever a moment survives, and the relaxation keeps the starting symmetry unless such an order lowers it. All this is at 0 K, for perfectly ordered crystals, without zero-point energy, spin–orbit coupling, a Hubbard U or long-range dispersion forces. Here r²SCAN relaxes each crystal first and searches its magnetic orders. B3LYP then relaxes it again on a coarser k-mesh, and its energy is corrected to the usual mesh by the change that r²SCAN shows between the two. In HSE06, where we tested it, that leaves an error of about 2 meV per atom in an insulator, and up to 20 in a metal. Where both functionals give a crystal no moments and a gap of over 0.15 eV, and r²SCAN shows that the coarser mesh displaces its structure, that is corrected in the same way.", "caveats": ["With divalent ytterbium a hybrid's gap can depend on the code. In HSE06, on the same structures of YbS, YbSe and YbTe, VASP's gap was narrower than that of our DFT code by 12 to 17%, which is about 0.1 eV. In those DFT code is probably nearer to HSE06's own result, since its all-electron and PAW gaps differed by 1% in YbSe, though no independent code has confirmed that. YbB₆ went the other way, with a small gap in VASP and none in our DFT code."]}, "notes": ["Yb's 4f electrons are in the valence. Functionals often place such levels poorly, and we haven't tested B3LYP on them."], "values": {"volume_Å3_per_atom": 10.19, "density_g_per_cm3": 5.54, "formation_energy_eV_per_atom": -0.472, "band_gap_eV": 0.42, "least_direct_gap_eV": 0.42, "magnetic_order": "none"}, "structure": {"cell": {"a": 4.148}, "sites": [["Yb", "1a", 0, 0, 0], ["B", "6f", 0.2025, 0.5, 0.5]], "relaxed_in": "B3LYP", "starting_structure": "a calculated one from the Materials Project", "before_relaxation": {"space_group": "Pm-3m", "cell": {"a": 4.128}, "sites": [["Yb", "1a", 0, 0, 0], ["B", "6f", 0.2014, 0.5, 0.5]]}}, "notes_on_the_results": {"notes": ["Relaxed YbB₆: space group Pm-3m, 7 atoms in the primitive cell, 10.19 Å³ per atom, 5.54 g/cm³", "Neighbours: Yb has 24 B at 3.05 Å. B has 5 B (1 at 1.68 and 4 at 1.74 Å) and 4 Yb at 3.05 Å.", "Formation energy: −0.472 eV per atom, from fcc Yb (space group Fm-3m) and α-rhombohedral B (space group R-3m).", "Magnetism: no moments.", "r²SCAN had relaxed the crystal to 9.92 Å³ per atom.", "Band gap (B3LYP): 0.42 eV, direct, at X. On this structure r²SCAN has no gap."]}, "run_times": {"this_calculation": ["Our DFT code, r²SCAN single point, 7 runs (7 atoms): from 2 s (864 k-points) to 5 s (500 k-points, spin-polarised, light settings) on 4 vCPUs (AMD EPYC), summing to 21 s.", "Our DFT code, r²SCAN relaxation (7 atoms, 256 k-points, 5 steps): 4 s on 4 vCPUs (AMD EPYC).", "Our DFT code, B3LYP relaxation (7 atoms, 256 k-points, 5 steps): 38 s on 16 vCPUs (AMD EPYC).", "Our DFT code, r²SCAN single point with band energies, 4 runs (7 atoms, 686 k-points): from 3 s (bands at 55 k-points) to 7 s (bands at 348 k-points) on 4 vCPUs (AMD EPYC), summing to 17 s.", "Our DFT code, B3LYP single point (7 atoms, 256 k-points): 11 s on 16 vCPUs (AMD EPYC).", "Our DFT code, B3LYP single point with band energies, 2 runs (7 atoms, 256 k-points): 19 s (bands at 4 k-points) and 32 s (bands at 7 k-points) on 16 vCPUs (AMD EPYC).", "Together these used 29 vCPU-minutes."]}}